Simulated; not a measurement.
{"formula": "PtAuIn", "space_group": "Pmc2_1", "property": "plasma frequency and Fermi velocity", "method": {"name": "r²SCAN", "program": "The DFT code and BoltzTraP2 26.3.1", "known_error": "In our tests on 28 metals, its plasma frequencies missed the measured ones by 13% in the median and were mostly too high, most of all in the magnets Fe and FeSn, at 1.7 and 2.6 times the measured."}, "notes": ["BoltzTraP2 interpolated the bands from 6896 irreducible k-points. The sums over the Fermi surface are at 300 K, without spin–orbit coupling. The plasma frequency is Drude's, unscreened. All electrons are taken to have one mean free path λ, which isn't calculated. Correlations that make electrons heavier are left out."], "structure": {"cell": {"a": 5.788, "b": 4.652, "c": 9.324}, "sites": [["Pt", "4c", 0.25, 0.0085, 0], ["Au", "2a", 0, 0.0517, 0.2501], ["Au", "2b", 0.5, 0.4927, 0.5333], ["In", "2a", 0, 0.4926, 0.4962], ["In", "2b", 0.5, 0.0052, 0.7512]], "relaxed_in": "r²SCAN", "starting_structure": "a calculated one from the Alexandria database"}, "values": {"plasma_frequency_eV": 5.84, "rms_fermi_velocity_1e5_m_per_s": 9.44, "resistivity_times_mean_free_path_1e-16_ohm_m2": 14.5, "lowest_plasma_frequency_eV": 4.62, "highest_plasma_frequency_eV": 6.54, "resistivity_times_mean_free_path_along_best_axis_1e-16_ohm_m2": 11.5, "resistivity_times_mean_free_path_along_worst_axis_1e-16_ohm_m2": 23.9}, "ground_state": {"method": "r²SCAN", "program": "dft", "energy_above_hull_meV_per_atom": 62, "magnetic_order": "none"}, "notes_on_the_results": {"notes": ["The plasma frequency is 6.54 eV along b, 6.18 along c and 4.62 along a, with a root mean square of 5.84. On their own k-mesh, these sums have 0.31 states per eV and atom at the Fermi level.", "The resistivity times λ is 11.5 × 10⁻¹⁶ Ω m² along b, 12.7 along c and 23.9 along a, with a harmonic mean of 14.5."]}, "run_times": {"this_property": ["r²SCAN single point with band energies, 20 runs (12 atoms, 180 k-points): from 17 s (bands at 69 k-points) to 1.9 min (bands at 862 k-points) on 16 vCPUs (Intel Xeon), summing to 20 min.", "BoltzTraP2, band interpolation and Boltzmann transport, 5 runs (12 atoms, 8 bands): from 15 s (69 irreducible k-points) to 62 s (2,518 irreducible k-points) on 4 vCPUs (AMD EPYC), summing to 2.2 min.", "BoltzTraP2, band interpolation and Boltzmann transport (12 atoms, 8 bands, 6,896 irreducible k-points): 2.1 min on 32 vCPUs (AMD EPYC).", "Together these used 6.7 vCPU-hours."]}}